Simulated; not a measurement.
{"film": "amorphous SiBCN with 8% H", "guest": "Sb", "charge": "0", "method": "Plane-wave PAW DFT in our DFT code, at Γ, in fixed periodic cells with one added atom of the guest. Many starts were proposed by a learned potential, and r²SCAN found every structure here, with a cutoff of 330 eV, coarse grids and a held total spin. Energies are single points at those structures, with a free spin and the program's search for lower electronic states, in r²SCAN, r²SCAN+rVV10 and PBEsol at 570 eV, and in HSE06 and DD-PBE0 at 510 eV. (The cutoffs are smooth, and the program's warnings quote their upper ends, 10% higher.) Another method may prefer another site, spin or path than r²SCAN's. DD-PBE0 is PBE0 with 1/ε∞ of exact exchange, here 0.27. A full shell with a wide gap was tested for a magnetic state only in r²SCAN. There is no spin–orbit coupling, and no thermal or zero-point term. A cell's highest filled and lowest empty Kohn–Sham levels are given where they lie at the guest, shifted for its images, which can put them outside the gap.", "cells": "The film is modelled by 5 periodic cells, with no surface, which were chosen from 12 for a low energy and a wide gap. Each was built from chosen groups, with no dangling bond, by Wooten, Winer and Weaire's bond switching on our own rough springs, at a chosen 2.3 g/cm³, so its chemistry is assumed, and a deposited film has more defects. The learned potential PET-MAD-S 1.6 then relaxed each, with or without a brief anneal, and kept whichever of 20 or more local disturbances lowered it, and r²SCAN+rVV10 relaxed it to zero stress. This record uses 3 of them. Once relaxed, the first has a threefold Si, a twofold B and two threefold C, and the second a twofold N.", "check_against_measurements": "This film and charge haven't been checked. In the method's main check, which it missed, singly charged ions' barriers in SiO₂ and As₂Se₃ were about a quarter too low. Six looser comparisons were from 56% too low to 31% too high, and four disputed or doubtful measurements were missed by factors of 2 to 9.", "known_errors": "Cells' barriers scatter by a median 21% of their mean. A missed chain leaves a barrier too high, and a missed site too low. Searched twice as hard from another seed, 11 barriers under 2.8 eV moved by a mean of 7% (37% at worst). Higher ones are usually too high: 11 moved by a mean of 12% (39% at worst), mostly downwards. The RPA, at r²SCAN's structures, differed from 113 full shells' barriers by a mean of 4%, and VASP's r²SCAN from 14 barriers by 1%. In cells four times as large, 9 barriers at charge +1 moved by a mean of 1.4%, and 3 other saddles weren't found again. Real films have rarer and deeper traps, and other defects, than a few small cells do.", "film_alone": {"atoms_in_a_cell": {"Si": 28, "B": 24, "N": 54, "C": 8, "H": 10}, "density_g_per_cm3": 2.4, "r²SCAN_permittivity_at_Γ_as_a_median_of_three_cells": {"static": 6.78, "optical": 3.76}, "gap_at_Γ_eV": {"r²SCAN": 2.57, "r²SCAN+rVV10": 2.55, "PBEsol": 2.1, "HSE06": 3.32, "DD-PBE0": 4.23}, "flaws_summed_over_these_cells": {"Si with 3 bonds": 1, "Si with 5 bonds": 1, "B with 2 bonds": 1, "N with 4 bonds": 4, "C with 3 bonds": 2, "N with 2 bonds": 1, "B with 4 bonds": 2}}, "definitions": "A cell's barrier is the highest top on the lowest chain of hops found that takes the guest from its lowest site to a site at least 10 Å away, and counts from the lowest site. The search, in r²SCAN, pulled the guest from the low sites in many directions, ran elastic bands between some of them, converged the saddles that mattered, and relaxed to both sides of each. The other methods were run only at the first site and r²SCAN's one or two highest tops, so they can miss their own highest. It's that atom's own barrier, with no field and no other defect. The charge is the whole cell's, and the barrier has no correction for its images. The film's strain energy is that of its atoms as they stand, with the guest taken away, over the untouched film. Its lasting change compares the last site with the first, each emptied and relaxed. Two of the film's atoms count as bonded up to 0.33 Å over their covalent radii's sum, unless both are Si, Ge, B or P and they share two or more N, O or C neighbours. A bond is listed as broken or made only if their distance also changes by over 0.5 Å, and a metal's contacts with metals, Si or Ge aren't listed.", "this_charge's_mean_energy_over_the_stablest_at_mid-gap_eV": {"r²SCAN": 0.0, "HSE06": 0.16}, "methods_spread_percent_of_r²SCAN's": 18, "methods_agree_on_the_cells'_order": false, "rates": {"about": "log₁₀ of the rate a second of such a move, from each method's mean barrier, with an assumed prefactor of 10¹³ a second, no field, and the film and the charge unchanged. An error of 0.2 eV is 1.5 powers of ten at 400 °C.", "100 °C": {"r²SCAN": -22.5, "r²SCAN+rVV10": -22.1, "PBEsol": -16.0, "HSE06": -21.7, "DD-PBE0": -22.1, "r²SCAN's_slowest_and_fastest_cells": [-29.6, -18.6]}, "400 °C": {"r²SCAN": -6.7, "r²SCAN+rVV10": -6.5, "PBEsol": -3.1, "HSE06": -6.2, "DD-PBE0": -6.5, "r²SCAN's_slowest_and_fastest_cells": [-10.6, -4.5]}}, "by_cell": {"cell 1": {"search": "5 paths that a learned potential proposed, 953 pulls (307 of them drawing together atoms of the film that had lost a bond) and 24 bands met 336 sites and 72 converged saddles, in 44,292 force calls, of which the last 7,809 gained little or nothing.", "r²SCAN": {"lowest_site": {"film's_bonds_changed": {"broken": {"Si–N": 7, "Si–C": 1, "B–N": 2, "B–C": 3, "N–H": 1}, "made": {"Si–N": 7, "Si–C": 1, "B–C": 3, "B–N": 2, "N–H": 1}}, "neighbours_Å": "N 2.14, Si 2.63", "guest's_Bader_charge_e": 0.46, "cell's_moment_μB": 1.0, "guest's_Hirshfeld_moment_μB": 0.68, "highest_filled_level": {"over_the_film's_valence_edge_eV": 0.76, "share_on_the_guest": 0.56}, "lowest_empty_level": {"over_the_film's_valence_edge_eV": 2.18, "share_on_the_guest": 0.56}, "film's_strain_energy_eV": 0.38, "atoms_within_3.6_Å_of_the_guest_xyz": "N 1.77 -0.64 -1.00; Si 0.82 -1.97 1.53; B -2.54 -1.37 -0.26; N 2.24 -0.92 1.66; Si 2.97 -0.41 0.19; N -2.25 -1.36 -1.70; B -2.14 -0.08 -2.48; N -2.22 -2.46 0.58; C -3.48 -0.31 0.54; Si 2.12 -1.79 -2.19; H -1.53 -3.17 0.34; B -2.90 0.18 2.02"}, "highest_top": {"distance_from_the_lowest_site_Å": 6.6, "film's_bonds_changed_since_then": {"broken": {"Si–N": 1}, "made": {"Si–C": 1, "Si–N": 1}}, "neighbours_Å": "N 2.07, N 2.33, N 2.35, B 2.49", "guest's_Bader_charge_e": 0.75, "cell's_moment_μB": 1.0, "highest_filled_level": {"over_the_film's_valence_edge_eV": 1.17, "share_on_the_guest": 0.4}, "film's_strain_energy_eV": 1.5, "atoms_within_3.6_Å_of_the_guest_xyz": "N 1.88 0.72 0.46; N 0.52 -1.78 1.41; N -1.43 1.60 -0.96; B -2.06 1.34 0.44; H -1.89 1.25 -1.79; B 2.33 1.63 -0.54; B -2.61 -1.24 0.38; B 1.99 -1.68 1.36; N -2.85 0.09 0.90; Si -0.63 -2.98 0.72; B 2.64 0.53 1.67; Si -0.27 2.87 -1.37; N -2.85 -1.49 -1.00; C 1.53 2.86 -1.08; H 1.74 -0.42 -2.93; N -2.18 -2.40 1.21; Si 0.82 -1.23 3.14; C 2.42 -0.75 2.50"}, "hops": [{"top_eV": 1.39, "neighbours_at_the_top_Å": "N 2.13, Si 2.64", "next_site_eV": 0.58, "neighbours_there_Å": "N 2.30, Si 2.60, B 2.76", "guest_moves_Å": 0.3, "film's_largest_move_Å": 1.5}, {"top_eV": 2.07, "neighbours_at_the_top_Å": "B 2.24, N 2.32, N 2.40", "next_site_eV": 0.51, "neighbours_there_Å": "N 2.08, N 2.10, B 2.32", "guest_moves_Å": 6.2, "film's_largest_move_Å": 2.0, "lesser_sites_passed": 6}, {"top_eV": 1.99, "neighbours_at_the_top_Å": "N 2.04, B 2.49", "next_site_eV": 1.17, "neighbours_there_Å": "N 2.18, N 2.21, N 2.53, B 2.53", "guest_moves_Å": 1.4, "film's_largest_move_Å": 1.5, "lesser_sites_passed": 1}, {"neighbours_at_the_top_Å": "N 2.07, N 2.33, N 2.35, B 2.49", "next_site_eV": 1.55, "neighbours_there_Å": "N 2.10, N 2.12, Si 2.56, B 2.69", "guest_moves_Å": 2.2, "film's_largest_move_Å": 0.9, "lesser_sites_passed": 1}, {"top_eV": 2.33, "neighbours_at_the_top_Å": "N 2.08, Si 2.56, B 2.63, N 2.70", "next_site_eV": 0.24, "neighbours_there_Å": "N 2.12, B 2.21, C 2.35", "guest_moves_Å": 1.6, "film's_largest_move_Å": 2.0, "lesser_sites_passed": 3}, {"top_eV": 0.82, "neighbours_at_the_top_Å": "N 2.05, B 2.19", "next_site_eV": 0.74, "neighbours_there_Å": "N 2.04, B 2.21, N 2.28", "guest_moves_Å": 1.2, "film's_largest_move_Å": 1.0}], "film's_bonds_changed_at_the_end": {"broken": {"Si–N": 1, "B–N": 1}, "made": {"Si–N": 1, "B–N": 1}}, "lasting_change_in_the_film_eV": -0.6}}, "cell 2": {"search": "9 paths that a learned potential proposed, 234 pulls (44 of them drawing together atoms of the film that had lost a bond) and 9 bands met 139 sites and 48 converged saddles, in 11,712 force calls, of which the last 4,018 gained little or nothing.", "r²SCAN": {"lowest_site": {"film's_bonds_changed": {"broken": {"Si–N": 5, "B–C": 1, "B–N": 2}, "made": {"Si–N": 4, "B–N": 3}}, "neighbours_Å": "N 2.10, Si 2.55", "guest's_Bader_charge_e": 0.53, "cell's_moment_μB": 1.0, "guest's_Hirshfeld_moment_μB": 0.73, "lowest_empty_level": {"over_the_film's_valence_edge_eV": 1.54, "share_on_the_guest": 0.64}, "film's_strain_energy_eV": 0.02, "atoms_within_3.6_Å_of_the_guest_xyz": "N 0.94 -0.46 1.82; Si -1.99 -1.25 1.00; H 2.33 -1.52 0.49; Si 0.81 0.90 2.83; H -2.80 -0.82 -1.14; N -2.90 -1.57 -0.47; N 2.60 -2.20 -0.21; N 0.54 1.94 -2.81; N -0.77 1.59 2.99; N -1.36 -2.70 1.73; Si 1.24 -1.96 2.67; N 2.29 -0.33 -2.75"}, "highest_top": {"distance_from_the_lowest_site_Å": 3.7, "film's_bonds_changed_since_then": {"made": {"Si–N": 1}}, "neighbours_Å": "N 2.17, Si 2.70", "guest's_Bader_charge_e": 0.21, "cell's_moment_μB": 1.0, "guest's_Hirshfeld_moment_μB": 0.75, "lowest_empty_level": {"over_the_film's_valence_edge_eV": 1.54, "share_on_the_guest": 0.58}, "film's_strain_energy_eV": -0.45, "atoms_within_3.6_Å_of_the_guest_xyz": "N -1.43 1.58 0.41; H 1.37 -1.00 -1.91; H -1.94 1.81 -0.44; Si -2.50 -0.20 1.01; B -0.88 2.75 1.12; H -0.10 2.03 -2.54; H -1.50 -2.51 -1.45; N -1.95 -0.73 2.57; N -0.39 -2.99 1.58; N -3.00 -1.66 0.20; N 1.39 -1.53 -2.77; N 0.46 3.29 1.14; N 0.14 2.88 -2.03"}, "hops": [{"top_eV": 1.29, "neighbours_at_the_top_Å": "N 2.48", "next_site_eV": 1.02, "neighbours_there_Å": "N 2.27", "guest_moves_Å": 1.5, "film's_largest_move_Å": 1.1}, {"top_eV": 2.33, "neighbours_at_the_top_Å": "N 2.23, Si 2.58", "next_site_eV": 1.69, "neighbours_there_Å": "N 2.03, Si 2.50", "guest_moves_Å": 1.9, "film's_largest_move_Å": 1.6}, {"top_eV": 1.91, "neighbours_at_the_top_Å": "N 2.06, Si 2.52", "next_site_eV": 1.34, "neighbours_there_Å": "N 2.06, Si 2.56", "guest_moves_Å": 0.9, "film's_largest_move_Å": 3.4, "lesser_sites_passed": 1}, {"top_eV": 2.34, "neighbours_at_the_top_Å": "N 2.17, Si 2.70", "next_site_eV": 1.58, "neighbours_there_Å": "N 2.36, B 2.47", "guest_moves_Å": 2.9, "film's_largest_move_Å": 2.1, "lesser_sites_passed": 1}, {"top_eV": 2.1, "neighbours_at_the_top_Å": "N 2.66", "next_site_eV": 1.37, "neighbours_there_Å": "N 2.26, Si 2.69", "guest_moves_Å": 3.7, "film's_largest_move_Å": 1.2, "lesser_sites_passed": 2}, {"top_eV": 1.62, "neighbours_at_the_top_Å": "N 2.70, Si 2.94, Si 3.08", "next_site_eV": 1.23, "neighbours_there_Å": "N 2.37, Si 2.89", "guest_moves_Å": 3.1, "film's_largest_move_Å": 1.4, "lesser_sites_passed": 1}], "film's_bonds_changed_at_the_end": {"made": {"Si–N": 1}}, "lasting_change_in_the_film_eV": 0.0}}, "cell 3": {"search": "20 paths that a learned potential proposed, 745 pulls (208 of them drawing together atoms of the film that had lost a bond) and 13 bands met 238 sites and 87 converged saddles, in 28,523 force calls, of which the last 7,175 gained little or nothing. It had gone on from a lower site that was found after it first ended.", "r²SCAN": {"lowest_site": {"film's_bonds_changed": {"broken": {"Si–N": 1, "N–H": 1}, "made": {"Si–H": 1}}, "neighbours_Å": "N 2.10, N 2.25", "guest's_Bader_charge_e": 1.17, "cell's_moment_μB": 1.0, "guest's_Hirshfeld_moment_μB": 0.67, "highest_filled_level": {"over_the_film's_valence_edge_eV": 0.26, "share_on_the_guest": 0.49}, "lowest_empty_level": {"over_the_film's_valence_edge_eV": 1.7, "share_on_the_guest": 0.55}, "film's_strain_energy_eV": 3.67, "atoms_within_3.6_Å_of_the_guest_xyz": "N 1.73 0.91 0.75; N -1.09 -0.25 1.96; H -0.65 -1.10 2.32; N -2.32 -1.42 -0.19; B -2.51 -0.81 1.31; H -1.75 2.32 0.83; B -1.68 -2.63 -0.56; Si 3.18 0.08 0.39; Si 1.57 2.31 1.70; N 2.74 -1.70 0.56; N -0.05 2.39 2.39; Si -2.88 1.83 0.05; N -2.24 2.00 -1.63; N -0.90 -3.33 0.44; Si -0.73 1.08 3.23"}, "highest_top": {"distance_from_the_lowest_site_Å": 9.7, "film's_bonds_changed_since_then": {"broken": {"Si–H": 1}, "made": {"N–H": 1}}, "neighbours_Å": "N 2.16, N 2.33, B 2.65", "guest's_Bader_charge_e": 0.72, "cell's_moment_μB": 1.0, "guest's_Hirshfeld_moment_μB": 0.01, "highest_filled_level": {"over_the_film's_valence_edge_eV": 1.56, "share_on_the_guest": 0.47}, "film's_strain_energy_eV": 2.69, "atoms_within_3.6_Å_of_the_guest_xyz": "N -1.47 1.56 0.28; N -1.02 -1.75 -1.14; H 0.81 2.05 -1.43; H -1.31 2.23 -0.49; B 2.37 -1.19 -0.05; C 1.31 -2.42 -0.20; B 0.30 -2.40 -1.45; B -2.74 0.78 -0.34; N 2.72 -0.18 -1.10; B -1.82 -1.05 -2.19; N -2.45 0.16 -1.83; N -0.92 -2.58 1.44; H 0.27 1.09 2.92; N 1.63 2.49 -1.02; N 0.43 2.00 2.49; Si -0.95 2.68 1.62; B 0.46 -3.05 1.24; N -3.26 -0.31 0.59; Si -1.58 -3.05 -0.08; N 3.10 -1.10 1.15"}, "hops": [{"top_eV": 2.15, "neighbours_at_the_top_Å": "H 1.91, N 2.20", "next_site_eV": 1.53, "neighbours_there_Å": "N 2.15", "guest_moves_Å": 1.8, "film's_largest_move_Å": 3.2, "lesser_sites_passed": 2}, {"top_eV": 2.05, "neighbours_at_the_top_Å": "none (the nearest is N at 2.78)", "next_site_eV": 1.24, "neighbours_there_Å": "N 2.35, B 2.38", "guest_moves_Å": 1.8, "film's_largest_move_Å": 0.9, "lesser_sites_passed": 1}, {"top_eV": 2.38, "neighbours_at_the_top_Å": "N 2.26", "next_site_eV": 1.96, "neighbours_there_Å": "N 2.35, B 2.47, N 2.57", "guest_moves_Å": 2.4, "film's_largest_move_Å": 1.3}, {"top_eV": 2.46, "neighbours_at_the_top_Å": "N 2.30, N 2.51, B 2.61", "next_site_eV": 1.0, "neighbours_there_Å": "B 2.18, N 2.19", "guest_moves_Å": 4.4, "film's_largest_move_Å": 1.2, "lesser_sites_passed": 4}, {"top_eV": 1.56, "neighbours_at_the_top_Å": "B 2.17, N 2.19", "next_site_eV": 1.18, "guest_moves_Å": 0.5, "film's_largest_move_Å": 0.8}, {"top_eV": 3.15, "neighbours_at_the_top_Å": "N 2.16, N 2.33, B 2.65", "next_site_eV": 2.79, "neighbours_there_Å": "N 2.26, B 2.48, N 2.51, N 2.54, N 2.57", "guest_moves_Å": 2.7, "film's_largest_move_Å": 2.0, "lesser_sites_passed": 1}], "film's_bonds_changed_at_the_end": {"broken": {"Si–H": 1}, "made": {"N–H": 1}}, "lasting_change_in_the_film_eV": -2.54}}}, "doubts": ["Some of these results are doubtful; see the notes after them."], "notes_on_the_results": {"doubts": ["At the highest top in cell 1, in r²SCAN, r²SCAN+rVV10, PBEsol, HSE06 and DD-PBE0, much of the spin lies in the film, away from the guest.", "At the lowest site in cell 1, the guest binds to or undoes a flaw of the cell's own (N with 4 bonds, Si with 3 bonds, Si with 5 bonds), which may hold some of the charge, and may be rarer in a real film.", "At the lowest site in cell 2, the guest binds to or undoes a flaw of the cell's own (N with 2 bonds, N with 4 bonds), which may hold some of the charge, and may be rarer in a real film.", "At the highest top in cell 3, in r²SCAN, r²SCAN+rVV10, PBEsol, HSE06 and DD-PBE0, much of the spin lies in the film, away from the guest.", "At the lowest site in cell 3, the guest binds to or undoes a flaw of the cell's own (N with 4 bonds), which may hold some of the charge, and may be rarer in a real film."]}, "run_times": ["further relaxations at one charge, in r²SCAN at the searches' cutoff, in our DFT code, 3 runs (125 atoms): 109 to 181 s each on one H100.", "a stretch of the search for hops, in r²SCAN at the searches' cutoff, in our DFT code, 10 runs (125 atoms): 670 to 4,248 s each on one H100.", "searches for saddles and their ends with a learned potential, and not DFT, 8 runs (125 atoms): 85 to 299 s each on one shared H100.", "saddles from proposed paths, in r²SCAN at the searches' cutoff, in our DFT code, 4 runs (125 atoms): 274 to 393 s each on one H100.", "bands that could complete a lower chain, in r²SCAN at the searches' cutoff, in our DFT code, 2 runs (125 atoms): 76 to 102 s each on one H100.", "single points in r²SCAN, with the search for lower states, in our DFT code, 13 runs (124 to 125 atoms): 100 to 755 s each on 8 vCPUs (AMD EPYC 9755, Intel Xeon).", "single points in r²SCAN, then r²SCAN+rVV10, then PBEsol, with the search for lower states, in our DFT code, 8 runs (125 atoms): 141 to 791 s each on 8 vCPUs (AMD EPYC 9755, Intel Xeon).", "single points in HSE06, then DD-PBE0, with the search for lower states, in our DFT code, 8 runs (125 atoms): 22 to 28 s each on one H100.", "relaxations of the film with the guest taken out, in r²SCAN at the searches' cutoff, in our DFT code, 4 runs (124 atoms): 188 to 271 s each on 4 vCPUs (AMD EPYC 9755)."]}